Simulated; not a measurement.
{"fragment": "Al(CH3)3", "formula": "AlC3H9", "covered_by": "CH3*, 7 in the cell, or 6.5 a nm²", "face": "RuAl(100)", "about": "Part of a network of reactions for the thermal atomic layer deposition of RuAl on itself. The slab was cut from the crystal at rev-vdW-DF2's lattice (a = 2.993 Å), and is 8.8 Å thick, with its lowest 57% of atoms held and Al outermost. In rev-vdW-DF2 it had the lowest surface energy of 8 endings of 5 low-index faces that aren't polar, each in its smallest cell, at chemical potentials midway between those of the film's equilibria with its two neighbouring solids. In rev-vdW-DF2's tests of this slab with Cl, CO and an adatom, a finer k-mesh than the energies' moved an energy of adsorption by up to 0.02 eV (0.9%), a wider cell (where the site was the same) by 0.02 eV (0.9%), and more held layers by 0.02 eV (1.2%), where the percentages are of those energies' mean size.", "method": "Plane-wave PAW DFT in our DFT code. rev-vdW-DF2 made the structures and vibrations, from starts that learned potentials proposed, and r²SCAN+rVV10, optB88-vdW and RPBE are single points on those structures. optB88-vdW is close kin to rev-vdW-DF2, so their agreement shows little. RPBE has no dispersion, so it binds large fragments too weakly, to the slab and to each other. A star marks what is adsorbed. Energies are electronic, with no zero-point energy unless they say so. PET-MAD ran with D3 dispersion. The slab is Al48Ru36, with its lowest 48 atoms held, in a cell of 1.07 nm² by 27.5 Å, with a dipole correction. Its k-mesh is 2×2 shifted for structures and 3×3 for energies, which are extrapolated from a Gaussian smearing of 0.2 eV. Each energy had a search for lower electronic states. rev-vdW-DF2's also tested for a magnet, and the other methods have spin only where it found one. In a bond or a structure the slab's atoms are marked (s) and the layer's (l), and z is from the slab's highest atom under the layer alone. Atoms count as bonded within 1.22 times the sum of their covalent radii plus 0.1 Å, and hollows of different stacking aren't told apart. Wavenumbers are with the slab held still, so by the reduced mass the stretch of a bond to one of its atoms is too low, by up to about half where that atom is much the lighter. The layer is held still too, so the stretch of a heavy atom's bond to one of its light atoms can be several times too low. The layer's copies are spectators, and whatever the equation names is added to them. Every structure has that same count, which stay whole on the slab but are arranged anew, and its energy is taken against the layer alone, as its own search arranged it, which needn't be the lowest way. What is added can squeeze the spectators into the rest of a small cell, which can cost more than on a wide face at this coverage. Only a metal atom that is added, bare or in a complex, may bond to spectators, and not if one of its ligands is their like. Any other bond to one counts as another species, and so as another step. Whether such a layer would form, or last at a process's temperature, isn't tested here.", "the_layer_alone_in_rev-vdW-DF2": {"copies_by_their_bonds": {"C to 1 Al": 7}}, "known_errors": ["Against 9 binding energies of H, O and small molecules on Ru, Rh and Ir, derived from measurements, the mean absolute error was 0.33 eV (29% of the mean size) in rev-vdW-DF2, 0.49 (43%) in r²SCAN+rVV10, 0.33 (29%) in optB88-vdW and 0.29 (25%) in RPBE. In rev-vdW-DF2, all of them were too strong. RPBE's error is mostly that of NH₃ and two alkanes, which it binds too weakly or not at all. In rev-vdW-DF2, 7 differences between them of over 0.2 eV (0.61 on average) were 25% off, and 100% had the right sign. So rev-vdW-DF2 missed our pass mark (0.2 eV and 25%, with differences under 50% off and 85% right in sign). Trends between faces are barely tested. No measured case had a halogen, a precursor or a large ligand, or was on Mo or a compound.", "In all 26 whole reactions that were checked against tabulated enthalpies (of metal halides, carbonyls and RuO₄), all four methods put the way from the gaseous precursor to the film too far uphill, by a mean 1.6 to 1.9 eV a molecule (47% to 57% of the mean size). Their spread doesn't show this error, and how it's shared among the steps is unknown.", "That check is of clean faces. Among spectators only two values were checked, water's binding among O on Ru and CO's barrier to burning among O on Rh (with 0.44 of a layer, against the measured 0.5), and the mean absolute error was 0.18 eV (20% of the mean size) in rev-vdW-DF2, 0.33 (37%) in r²SCAN+rVV10, 0.18 (21%) in optB88-vdW and 0.27 (30%) in RPBE. These are too few for a pass.", "A lower arrangement may exist. A fragment that is no step's reactant has seldom had such a start.", "Of 161 random states and tops on covered faces, a search twice as long from another seed found one lower by over 0.1 eV for 29 (18%), by 1.12 eV at most, and only a higher one for 25. It found one for 1 of the 2 that had none.", "In 14 random cases with no spin in the narrower cells, VASP's r²SCAN+rVV10 gave the saddles' heights over their two ends within 0.008 eV of this program's on average (1.0% of their mean size), and 0.04 eV at worst."], "search": "The learned potential PET-MAD relaxed 56 starts, and then 32 changes to the lowest. The starts brought the free molecule down onto the layer or into a hole in it, or took its poses from the clean face, so a lower form may lie behind a barrier. Some were set aside, as it bonded to a spectator (28 starts). Another learned potential relaxed the lowest again. DFT relaxed 5 of the proposed structures.", "reaction": "Al(CH3)3(g) → Al(CH3)3*", "its_energy_eV": {"covered": {"rev-vdW-DF2": -0.49, "r²SCAN+rVV10": -0.6, "optB88-vdW": -0.59, "RPBE": 0.53, "range": "1.13 eV, 205% of their mean size (0.11 eV without RPBE)", "signs": "differ, but only by RPBE's"}, "clean": {"rev-vdW-DF2": -1.49, "r²SCAN+rVV10": -1.71, "optB88-vdW": -1.47, "RPBE": -0.55}}, "rise_from_the_clean_face_eV": {"rev-vdW-DF2": 1.0, "r²SCAN+rVV10": 1.1, "optB88-vdW": 0.88, "RPBE": 1.08, "range": "0.22 eV, 22% of their mean size (0.22 eV without RPBE)", "signs": "agree"}, "entrance": "PET-MAD pressed the molecule through the layer onto the slab and lifted it off in several ways, and DFT relaxed only the highest point of the lowest one or two, with the height of its centre held and springs that keep its bonds from stretching far, which can raise it. A point whose layer then moved by over 0.8 Å is passed over, so the easiest way in may be lower. It lay 4.4 Å from the slab, and at 0.54 eV against the free molecule in rev-vdW-DF2. It was still 1.2 Å above the layer there, so that energy probably comes from bending the molecule or rearranging the layer, which weren't told apart. It may be a real cost of getting ready to bind, or may be the search's. The layer moved by up to 0.3 Å in that relaxation, so a point further in may lie higher.", "in_rev-vdW-DF2": {"bonded": "C to 1 Al", "bonded_on_the_clean_face": "Al to 4 Al and 1 Ru; C to 1 Al (×2)", "bonds_to_the_slab_Å": {"C6–Al(s)": [2.45]}, "own_bonds_Å": {"Al1–C2": 1.95, "Al1–C6": 2.01, "Al1–C10": 1.95}, "bader_charge_e": 0.0, "bader_charges_e": {"Al1": 2.24, "C2": -0.75, "C6": -0.87, "C10": -0.75}, "work_function_eV": {"the_layer_alone": 5.05, "with_it": 4.44}, "wavenumbers_cm-1": "14 41 49 80 90 94 108 154 188 193 245 253 511 543 599 616 650 677 729 782 813 884 1187 1189 1368 1378 1394 1398 1402 1405 2917 2929 2932 2990 2993 3017 3021 3045 3050", "to_the_nearest_spectators_Å": ["H9–C(l) 2.42", "H7–H(l) 2.43", "H8–C(l) 2.54"], "structure_Å": "Al1 0.00 0.00 4.20; C2 -1.35 1.21 4.94; H3 -1.44 1.13 6.03; H4 -1.11 2.26 4.69; H5 -2.34 1.01 4.50; C6 0.14 -0.02 2.20; H7 -0.89 -0.04 1.84; H8 0.71 -0.94 1.96; H9 0.67 0.92 1.95; C10 1.20 -1.17 5.21; H11 1.06 -1.08 6.30; H12 1.03 -2.22 4.94; H13 2.25 -0.95 4.98; Al(s) 0.48 -0.14 -0.23; C(l) 2.61 2.36 1.95; H(l) -3.25 0.47 2.14; C(l) 3.11 -1.74 1.97"}, "notes": ["Al(CH3)3* is bound differently on the clean face (Al to 4 Al and 1 Ru; C to 1 Al (×2)), so the two faces' values are of unlike states."], "run_times": ["a search for a fragment's layers with the learned potential PET-MAD (140 atoms): 3,608 s on 16 vCPUs (AMD EPYC).", "anneals by molecular dynamics, and relaxations with a learned potential, and not DFT (112 atoms): 121 s on one shared H100.", "relaxations with a learned potential, and not DFT, 2 runs (112 to 125 atoms): 1 to 2 s each on one shared H100.", "rev-vdW-DF2 relaxation of a slab in our DFT code, 10 runs (112 to 125 atoms): 65 to 454 s each on 16 vCPUs (AMD EPYC, Intel Xeon).", "rev-vdW-DF2 single point on a slab in our DFT code, with a search for lower electronic states, 8 runs (112 to 125 atoms): 27 to 515 s each on 16 vCPUs (AMD EPYC, Intel Xeon).", "a search for a fragment's poses with the learned potential PET-MAD (97 atoms): 335 s on 16 vCPUs (AMD EPYC).", "a search for a fragment's poses among spectators with the learned potential PET-MAD (125 atoms): 1,344 s on 16 vCPUs (Intel Xeon).", "r²SCAN+rVV10 single point on a slab in our DFT code, with a search for lower electronic states, 4 runs (112 to 125 atoms): 136 to 366 s each on 16 vCPUs (AMD EPYC, Intel Xeon).", "optB88-vdW single point on a slab in our DFT code, with a search for lower electronic states, 4 runs (112 to 125 atoms): 59 to 105 s each on 16 vCPUs (AMD EPYC, Intel Xeon).", "RPBE single point on a slab in our DFT code, with a search for lower electronic states, 4 runs (112 to 125 atoms): 37 to 74 s each on 16 vCPUs (AMD EPYC, Intel Xeon).", "rev-vdW-DF2 force constants of an adsorbate by finite differences in our DFT code, 3 runs (125 atoms): 373 to 767 s each on 16 vCPUs (AMD EPYC, Intel Xeon).", "rev-vdW-DF2 relaxation with a molecule's height held in our DFT code, with the learned potential PET-MAD choosing the steps (125 atoms): 375 s on 16 vCPUs (Intel Xeon)."]}